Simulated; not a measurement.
{"formula": "Y2MoO3(SeO3)3", "space_group": "P-1", "property": "point defect", "of": {"defect": "Tb on Y's site", "site": ["Y", "2i", 0.2676, 0.3608, 0.4909]}, "method": {"name": "HSE06 supercell at one k-point, with the atoms held where r²SCAN left them after a search in PBEsol, and corrected for its size, with the 4f electrons of Tb held in the core, as many as Tb³⁺ has", "program": "VASP 6.6.1, with our DFT code for the band gap and the permittivities, and pydefect 0.10.1 for the correction", "known_error": "This sort of defect wasn't checked systematically, but donors' levels deeper than 0.1 eV were 0.3 eV from measured ones on average, and anion vacancies' 0.5 eV; any level at which the 4f shell of Tb gains or loses an electron is missing, and so is any charge that needs one."}, "notes": ["An electron that might trap itself beside it wasn't sought.", "The remaining notes are on the crystal's structure and ground state.", "In a wide-gap oxide of Ti, V, Nb, Ta, Mo or W, the gap in r²SCAN is typically 0 to 15% below the measured edge of absorption, by our tests."], "caution": "Some of these results are doubtful; see the notes after them.", "values": {"stable_charges": null, "transition_levels": null}, "structure": {"cell": {"a": 6.513, "b": 7.086, "c": 10.783, "alpha": 84.84, "beta": 73.19, "gamma": 86.46}, "sites": [["Y", "2i", 0.2027, 0.1825, 0.1686], ["Y", "2i", 0.2676, 0.3608, 0.4909], ["Mo", "2i", 0.2782, 0.1077, 0.7946], ["Se", "2i", 0.2026, 0.6604, 0.2167], ["Se", "2i", 0.2123, 0.8599, 0.5064], ["Se", "2i", 0.3424, 0.6368, 0.8578], ["O", "2i", 0.0402, 0.1916, 0.393], ["O", "2i", 0.0593, 0.8723, 0.1959], ["O", "2i", 0.0816, 0.6001, 0.3816], ["O", "2i", 0.1, 0.4996, 0.149], ["O", "2i", 0.1775, 0.8287, 0.8208], ["O", "2i", 0.2133, 0.1665, 0.9549], ["O", "2i", 0.2817, 0.0381, 0.5831], ["O", "2i", 0.3062, 0.3255, 0.7011], ["O", "2i", 0.3585, 0.662, 0.5403], ["O", "2i", 0.4269, 0.3453, 0.2706], ["O", "2i", 0.4499, 0.7282, 0.9617], ["O", "2i", 0.4533, 0.9752, 0.2323]], "relaxed_in": "r²SCAN", "starting_structure": "a measured one from the Crystallography Open Database"}, "ground_state": {"method": "r²SCAN", "program": "our DFT code", "energy_above_hull_meV_per_atom": 0, "magnetic_order": "none"}, "notes_on_the_results": {"notes": ["Charges from +2 to −2 were calculated, in a supercell of 108 atoms whose images lie 9.9 Å apart. There, at one mean-value k-point, away from Γ, VASP relaxed 18 defect structures with PBEsol, and then, with r²SCAN, the best at each charge that the defect held. A relaxation stops, often at its first step in the second functional, once it is predicted to gain under 4 meV more in the first or 8 meV in the second, and that gain is counted. One that runs out of steps may have up to 50 meV left. The size correction (after Kumagai and Oba) uses a static permittivity of 9.2 to 13.0 by axis. Of two sites it is on the one that is lowest at a charge of 0, by 0.00 eV in PBEsol. Its other charges were started only there, and on another site its levels may differ.", "VASP then ran HSE06 on two of the defect's structures and on the perfect cell, with the atoms held. Those are the states that were stable in r²SCAN or might become so, and the hybrid hasn't tested any other charge. The valence-band top is the perfect cell's highest level, moved by r²SCAN's step from its k-point to the true top, and the gap of 4.2 eV is HSE06's by our DFT code.", "Its levels in HSE06 aren't settled, since the study in r²SCAN, with self-interaction taken out, traps a hole on it, and the hybrid binds it less than that study does, and by under 0.6 eV if at all, on a structure from that study.", "Counting from the valence-band top, the study from r²SCAN's energies, in the same gap, has (+1/0) at 0.64 eV. That study's energy at a charge of +1 isn't plain r²SCAN's, whose self-interaction tends to spread a carrier. The trapped hole's energy is taken from its orbital, as calculated in the same structure without that carrier. Not all of that study's levels are settled.", "These further numbers aren't settled. By HSE06's own states, at +1 and 0, (+1/0) lies 0.26 eV above the valence-band top."]}, "run_times": {"this_property": ["Our DFT code, r²SCAN single point (36 atoms, 24 k-points): 10 s on 16 vCPUs (AMD EPYC).", "Our DFT code, HSE06 single point with band energies (36 atoms, 12 k-points, bands at 3 k-points): 4.8 min on 16 vCPUs (AMD EPYC).", "Our DFT code, r²SCAN single point with band energies (36 atoms, 48 k-points, bands at 4 k-points): 17 s on 16 vCPUs (AMD EPYC).", "Our DFT code, r²SCAN DFPT Γ-point phonons, permittivity and Born charges with their ground state (36 atoms, 24 k-points, further k-points of its own for the field's response): 2.1 min on 16 vCPUs (AMD EPYC).", "pydefect, finite-size charge corrections, 21 runs: 2 to 7 s each on 4 vCPUs (AMD EPYC), summing to 68 s.", "Its runs, timed or not, include those on the perfect crystal, and the semilocal search for the defect's structures."]}}